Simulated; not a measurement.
{"material": "amorphous La₀.₉Hf₀.₁O₀.₉₄N₀.₄ on 4H-SiC", "family": "amorphous insulators on GaN and silicon carbide", "design": {"channel": "4H-SiC", "host": "La", "guest": "Hf", "share": 0.1, "nitrogen": 0.3}, "what": "band alignment of amorphous La₀.₉Hf₀.₁O₀.₉₄N₀.₄ on 4H-SiC(0001)", "method": "The line-up is the mean of 10 stacks in r²SCAN, and the insulator's edges are the median of 6 vibrating cells in dielectric-dependent PBE0. All were quenched with the learned potential PET-MAD. The channel's edges are HSE06's, with spin–orbit coupling. The code is our DFT code, but for the channel's lattice and spin–orbit shift and the permittivity, which are VASP's. The interfaces are abrupt, with no interlayer. A stack has a gap if r²SCAN gives it over 0.3 eV at its one k-point. The others are averaged in, and the barriers are unsound if they are the majority. The optical permittivity is from r²SCAN in VASP.", "check_against_measurements": {"summary": "Barriers for holes were compared with 18 photoemission values from three groups, mostly of simple oxides on GaN. A change of insulator within one group's values was 0.63 eV off, against 1.03 eV for predicting no change, but among the metal oxides alone it was hardly better than predicting no change. Barriers for electrons failed the same check (1.6 eV off, no better than no change), and oxynitrides, the interface's own dipole and the other properties are unchecked.", "properties": {"barrier for holes": {"bar": "missed, with an error in a change of 0.63 eV, where 0.5 was allowed and predicting no change gives 1.03", "least_change_taken_as_resolved": "0.65 eV"}}, "failed": {"barrier for electrons": "an error in a change of 1.63 eV, against a bar of 0.50 and 1.60 for predicting no change"}}, "known_limit": "Against 12 measured cases on GaN and SiC, ten of this method's conduction edges were within about 0.8 eV, as often high as low. MgO's was about 3 eV too low, and that of an oxide of Al and Ti 1.5 eV too high. So a change in the barrier for electrons between insulators was no better than predicting none.", "caveats": ["By our own rule, a cell is partly crystallised if its cations' strongest Bragg peak is over half a perfect crystal's. Glassy ones have 0.15 to 0.4 of it, and some lie between.", "The hybrid's gaps of these glasses can miss those of real films by about 2 eV either way. Silica's is 9.9 eV against a measured 8.9 (Afanas'ev and Stesmans, 2000), and MgO's barriers on GaN are 2.3 eV for holes and 0.1 for electrons, against a measured 1.2 and 2.8 (Supardan and colleagues, 2019)."], "percent_of_stacks_with_a_gap": 90.0, "channel_gap_ev": 3.137, "values": {"electron_barrier_ev": -0.216, "hole_barrier_ev": 0.162, "insulator_gap_ev": 3.082, "density_g_cm3": 6.049, "optical_permittivity": 4.835}, "standard_errors_of_sampling": {"electron_barrier_ev": 0.148, "hole_barrier_ev": 0.143, "insulator_gap_ev": 0.039, "density_g_cm3": 0.081, "optical_permittivity": 0.056}, "partly_crystallised_but_counted_with_the_rest": {"stacks": "3 of 10", "cells_of_the_glass": "2 of 6"}, "definitions": "The barrier for holes is the channel's valence edge less the insulator's, and that for electrons is the insulator's conduction edge less the channel's. By our own rule, the glass's valence edge passes over one filled level for every 20 anions, which in oxides usually puts it 0.2 to 0.7 eV under the highest, and with nitrogen can put it further. Its conduction edge passes over up to as many empty levels that are spread over fewer than ten atoms.", "run_times": ["r²SCAN and HSE06 on the channel's crystal in our DFT code (8 atoms): 8 s on 16 vCPUs (Intel Xeon).", "melt, quench and vibrations of the glass with PET-MAD, 6 runs (94 atoms): 1,644 to 1,760 s each on 4 vCPUs (AMD EPYC).", "r²SCAN relaxation of the glass in our DFT code, 6 runs (94 atoms): 402 to 1,306 s each on 16 vCPUs (AMD EPYC, Intel Xeon).", "levels of the glass in our DFT code, once with HSE06 and twice with dielectric-dependent PBE0, 6 runs (94 atoms): 404 to 981 s each on 16 vCPUs (AMD EPYC, Intel Xeon).", "melt and quench of the insulator on the channel with PET-MAD, 10 runs (270 atoms): 1,060 to 19,045 s each on 16 vCPUs (AMD EPYC).", "r²SCAN relaxation of the stack in our DFT code, 10 runs (366 atoms): 246 to 635 s each on 16 vCPUs (AMD EPYC, Intel Xeon)."]}